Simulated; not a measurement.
{"formula": "Ca7Sb3N2", "space_group": "Cmmm", "property": "optical response and colour of a metal", "method": {"name": "r²SCAN", "program": "dft", "known_error": "In our tests on 21 metals, its reflectance near 633 nm missed the measured one by 4 percentage points in the median, but by 19 to 28 in copper, TiN and AuAl₂, and in an earlier test by 38 in VN."}, "notes": ["The spectrum is that of independent particles, without local fields or spin–orbit coupling. The free electrons' damping isn't calculated, but taken as 0.1 eV. The transitions between bands are smeared by 0.1 eV, and their lifetimes, which would smooth peaks and dips, are left out.", "A reflectance is a flat surface's at normal incidence, and the colour is that of its mirror reflection in daylight. They and ε are means over polarisations. The film is free-standing and has that mean ε, and the sunlight is AM1.5G. The sphere is far smaller than the wavelength, and a value for a range is a mean over photon energy. The dip is the lowest clear local minimum from 390 to 750 nm, and its place is only rough.", "Local fields would change ε most for light polarised perpendicular to its layers.", "The lowest plasmon is taken as the first energy at which ε₁ rises through zero with an ε₂ under 2, or under 5 if that zero is sharp. The strongest peak of energy loss can lie far higher. Over 8 eV ε₁ often grazes zero, so the plasmon can be many eV wide, and another zero could have counted. Its energy hasn't been tested against measurement."], "caution": "The crystal's structure or ground state is in some doubt; see the notes after the results.", "values": {"unscreened_plasma_energy_of_free_electrons_eV": 1.94, "least_unscreened_plasma_energy_over_polarisations_eV": 1.38, "polarisation_of_plasmon_and_onset": "along b", "lowest_plasmon_eV": 12.81, "interband_onset_eV": null, "reflectance_percent": {"450 nm": 32, "550 nm": 25, "633 nm": 22, "650 nm": 22}, "permittivity_at_633_nm": {"ε1": 7.1, "ε2": 2.3}, "dip_in_reflectance": {"wavelength_nm": 720, "reflectance_percent": 21}, "interband_ε2": {"0.5 eV": 12, "0.75 eV": 2.7, "1 eV": 3.3, "1.25 eV": 4.5, "1.5 eV": 4.0, "2 eV": 2.3, "3 eV": 7.8, "5 eV": 9.3}, "colour_CIELAB": {"L*": 57, "a*": -1, "b*": -10, "C*": 10}, "sunlight_absorbed_by_an_opaque_piece_percent": 73, "daylight_through_a_10_nm_film_percent": 68, "width_of_hyperbolic_range_eV": 0.1, "absorption_of_a_small_sphere_in_water_um2_per_um3": {"400 to 700 nm": 6.3, "700 to 1350 nm": 6.4}, "mean_interband_ε2_from_800_to_2500_nm": 4.4}, "structure": {"cell": {"a": 4.867, "b": 25.056, "c": 4.759}, "sites": [["Ca", "2a", 0, 0, 0], ["Ca", "4i", 0, 0.1935, 0], ["Ca", "4i", 0, 0.4026, 0], ["Ca", "4j", 0, 0.0967, 0.5], ["Sb", "2c", 0.5, 0, 0.5], ["Sb", "4j", 0, 0.3124, 0.5], ["N", "4i", 0, 0.0976, 0]], "relaxed_in": "r²SCAN", "starting_structure": "a calculated one from the Alexandria database"}, "ground_state": {"method": "r²SCAN", "program": "dft", "energy_above_hull_meV_per_atom": 76, "magnetic_order": "none"}, "notes_on_the_results": {"notes": ["The free electrons' plasma energy is 1.94 eV (2.0 along a, 2.4 along b and 1.4 along c). The plasmon is given for light polarised along b, where the crystal conducts best. That polarisation's ε₁ first rises through zero at 0.91 eV, but with an ε₂ of 4.1 that is too damped to count as a plasmon. With such a loss a zero counts only if its width is under a fifth of its energy, and this one's width is 0.28 eV, which depends on the assumed damping. The lowest zero that is sharp, or has little loss, is the plasmon at 12.81 eV.", "Up to 8 eV, the mean ε₂ of the transitions between bands has local peaks of 4.7 at 1.3 eV and 12 at 4.6 eV. For light polarised along b, the ε₂ of the transitions between bands is already over 1 at 0.3 eV, the lowest energy that is looked at, so no onset is given. A clear window, in which it stays under 1 just above the plasmon, is looked for only where the plasmon lies under 5 eV.", "At 633 nm, depending on the polarisation, it reflects 21% along a, 19% along b and 27% along c, a contrast of 8 points.", "Between 0.5 and 5 eV, a small sphere of it in water absorbs with its most prominent peak at 0.82 eV, where its cross-section for each volume is 11 μm² per μm³ and ε is −3.6 + 3.7i for the polarisation that absorbs most. By 5 eV that cross-section has risen further, to 58. The sphere's plasmon needs ε₁ near −3.5 and a small ε₂.", "From 0.71 eV to 0.81 eV the crystal is hyperbolic: ε₁ is negative for one polarisation and positive for another, and in both larger in size than ε₂. The loss matters least at 0.75 eV, where ε is 2.2 + 4.8i along a, −7.9 + 4.2i along b and 3.4 + 1.8i along c. Its lower end is set by the positive ε₁, and just beyond it ε is 2.1 + 2.4i along c. Its upper end is set by the negative ε₁, and just beyond it ε is −3.6 + 3.7i along b.", "The remaining notes are on the crystal's structure and ground state.", "Another structure of this formula, one from Alexandria in space group I4/mmm, lies 47 meV per atom below the crystal."]}, "run_times": {"this_property": ["r²SCAN single point with independent-particle optics (12 atoms, 243 k-points, 179 bands, k·p interpolation between the k-points): 4.6 min on 4 vCPUs (Intel Xeon)."]}}